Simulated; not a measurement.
{"formula": "La2MgIr3Sb4", "space_group": "P-4m2", "property": "plasma frequency and Fermi velocity", "method": {"name": "r²SCAN", "program": "The DFT code and BoltzTraP2 26.3.1", "known_error": "In our tests on 28 metals, its plasma frequencies missed the measured ones by 13% in the median and were mostly too high, most of all in the magnets Fe and FeSn, at 1.7 and 2.6 times the measured."}, "notes": ["BoltzTraP2 interpolated the bands from 228 irreducible k-points. The sums over the Fermi surface are at 300 K, without spin–orbit coupling. The plasma frequency is Drude's, unscreened. All electrons are taken to have one mean free path λ, which isn't calculated. Correlations that make electrons heavier are left out."], "structure": {"cell": {"a": 4.563, "c": 10.902}, "sites": [["La", "2g", 0, 0.5, 0.2569], ["Mg", "1a", 0, 0, 0], ["Ir", "1b", 0.5, 0.5, 0], ["Ir", "2g", 0, 0.5, 0.6174], ["Sb", "1c", 0.5, 0.5, 0.5], ["Sb", "1d", 0, 0, 0.5], ["Sb", "2g", 0, 0.5, 0.8579]], "relaxed_in": "r²SCAN", "starting_structure": "a calculated one from the Alexandria database"}, "values": {"plasma_frequency_eV": 3.78, "rms_fermi_velocity_1e5_m_per_s": 6.16, "resistivity_times_mean_free_path_1e-16_ohm_m2": 22.0, "lowest_plasma_frequency_eV": 2.61, "highest_plasma_frequency_eV": 4.24, "resistivity_times_mean_free_path_along_best_axis_1e-16_ohm_m2": 18.0, "resistivity_times_mean_free_path_along_worst_axis_1e-16_ohm_m2": 39.1}, "ground_state": {"method": "r²SCAN", "program": "dft", "energy_above_hull_meV_per_atom": 71, "magnetic_order": "none"}, "notes_on_the_results": {"notes": ["The plasma frequency is 4.24 eV in the ab plane and 2.61 along c, with a root mean square of 3.78. On their own k-mesh, these sums have 0.33 states per eV and atom at the Fermi level.", "The resistivity times λ is 18.0 × 10⁻¹⁶ Ω m² in the ab plane and 39.1 along c, with a harmonic mean of 22.0."]}, "run_times": {"this_property": ["r²SCAN single point with band energies (10 atoms, 196 k-points, bands at 40 k-points): 25 s on 4 vCPUs (AMD EPYC).", "r²SCAN single point with band energies, 4 runs (10 atoms, 196 k-points): from 13 s (bands at 105 k-points) to 71 s (bands at 320 k-points) on 16 vCPUs, summing to 2.2 min.", "BoltzTraP2, band interpolation and Boltzmann transport, 3 runs (10 atoms, 5 bands): from 3 s (40 irreducible k-points) to 4 s (228 irreducible k-points) on 4 vCPUs (Intel Xeon), summing to 10 s.", "Together these used 38 vCPU-minutes."]}}